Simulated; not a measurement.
{"formula": "BI3", "space_group": "P6_3/m", "property": "lattice thermal conductivity", "of": {"temperature_K": 300}, "method": {"name": "the phonons' Boltzmann equation with three-phonon, four-phonon and isotope scattering, and wave-like tunnelling between branches, on forces from r²SCAN+rVV10", "program": "The DFT code, phono3py 4.13 and FourPhonon 1.3, with our own scripts for the force constants", "known_error": "In our tests near 300 K, some in PBEsol, crystals that were too anharmonic for this method or had imaginary modes came out at 0.3 to 4 times the measured value."}, "notes": ["Wavevectors q are in the reciprocal axes of the conventional cell.", "The values leave out spin–orbit coupling.", "The remaining notes are on the crystal's structure and ground state.", "In a crystal of molecules, the gap in r²SCAN+rVV10 was typically 35 to 45% narrower than by G₀W₀ in our tests.", "With spin–orbit coupling a gap in r²SCAN+rVV10 is usually too narrow, so it needn't be nearer the real one than the gap without."], "caution": "Some of these results are doubtful; see the notes after them.", "structure": {"cell": {"a": 6.982, "c": 7.19}, "sites": [["B", "2c", "1/3", "2/3", 0.25], ["I", "6h", 0.0388, 0.3545, 0.25]], "relaxed_in": "r²SCAN+rVV10", "starting_structure": "a measured one from the Crystallography Open Database"}, "values": {"conductivity_W_per_m_K": null}, "ground_state": {"method": "r²SCAN+rVV10", "program": "dft", "energy_above_hull_meV_per_atom": 0, "magnetic_order": "none"}, "notes_on_the_results": {"notes": ["The conductivity isn't settled, since at 300 K the calculated widths of its phonons are on average 9.2% of their frequencies, and we trust this perturbation theory only up to 8%. Without four-phonon scattering, whose calculated rates are unsure once they are so high, the mean width would be 1.5%. The fitted force constants give no imaginary phonon.", "Much of the heat would pass by tunnelling between modes, which this method overestimates in a crystal of weakly bound layers, chains or molecules. The solution itself came to 0.18 W/(m K), as a mean over directions. That and the figures below may be far off, and count as no values. In our tests, crystals that were too anharmonic mostly came out at 0.4 to 0.9 times their measured conductivities, but CuI at 4 times. The force constants were fitted to the forces in 108 randomly displaced supercells, with Born charges found by perturbation theory with r²SCAN.", "By direction, the solution came to 0.19 W/(m K) in the plane of a and b, and 0.16 along c. The lowest isn't settled, since much of it is tunnelling between modes, which this method overestimates across weakly bound layers or chains. The middle principal value, 0.19, may be too high, since 42% of it is tunnelling between modes, which this method overestimates across weakly bound chains or molecules.", "The heat capacity is 0.96 MJ/(m³ K). In displacements as large as classical thermal motion's, the cubic forces are 19% of the harmonic ones. The strongest bonds set that figure, which says little of a loosely held atom. Over all the modes, most of which carry little heat, the phonons' widths are on average 9.2% of their frequencies, and would be 1.5% without four-phonon scattering. Four-phonon collisions make 45% of the scattering of those that carry the heat.", "Half of the heat is carried by phonons below 20 cm⁻¹, and nine tenths below 45, in a spectrum that reaches 714 and whose widest gap runs from 311 to 681. Half is carried by free paths of over 3.0 nm, in modes that hold 1.8% of the heat capacity. Half is carried by phonons that are faster than 0.93 km/s, and half by those that live longer than 4.0 ps. These medians follow whichever modes still carry the heat, so more scattering can raise them.", "By frequency, in steps of 20 cm⁻¹ from zero, the shares of the heat are 51, 35, 5, 0, 0 and 7%, with 1% above 120. By branch, counted from the lowest at each wavevector, the first 6 carry 22, 24, 27, 4, 4 and 1%, and the other 18 together 18%.", "These are the 8 modes with the largest shares of the heat on this mesh of 1,331 wavevectors, each with its number of equivalent wavevectors, its frequency, speed and lifetime, and their joint share: branch 3 at q = (1/11, 0, 1/11), ×12, 12 cm⁻¹, 1.8 km/s, 8.0 ps, 4.1%; branch 3 at q = (1/11, 0, 0), ×6, 10 cm⁻¹, 1.9 km/s, 9.9 ps, 3.6%; branch 1 at q = (1/11, 0, 1/11), ×12, 7 cm⁻¹, 1.1 km/s, 12 ps, 2.5%; branch 1 at q = (1/11, 0, 0), ×6, 5 cm⁻¹, 1.0 km/s, 22 ps, 2.5%; branch 2 at q = (1/11, 0, 0), ×6, 7 cm⁻¹, 1.3 km/s, 14 ps, 2.4%; branch 2 at q = (1/11, 0, 1/11), ×12, 8 cm⁻¹, 1.2 km/s, 9.4 ps, 2.2%; branch 3 at q = (0, 0, 1/11), ×2, 7 cm⁻¹, 1.7 km/s, 24 ps, 2.2%; branch 3 at q = (1/11, 0, 2/11), ×12, 17 cm⁻¹, 1.6 km/s, 5.6 ps, 1.8%. The modes nearest Γ also stand for the longer waves that the mesh misses, so their shares, and those of the lowest frequencies, depend on the mesh. The four-phonon rates are sampled at random, so the lifetime and share of a mode that is scattered mostly that way can be far off.", "It would be 1% higher with one isotope of each element, and the same by relaxation times. Tunnelling between modes gives 37% of it, or 0.07 W/(m K), which is left out of the shares of the heat above. Our own correction for the longest sound waves, which phono3py's mesh samples poorly, gives 6% of the conductivity. In grains of 100 nm, whose walls scatter every phonon, it is 0.17 W/(m K), or 94% as much. That includes 0.07 W/(m K) of tunnelling, which was calculated again with the walls' scattering added to the modes' widths. Of the heat in those grains, tunnelling aside, half is carried below 21 cm⁻¹ and nine tenths below 47, and the lowest three branches carry 71%. Tunnelling isn't calculated again for the mean value with one isotope of each element, but is held at 0.07 W/(m K). No value is given without four-phonon scattering, since it came out over three times as high or unphysical, as can happen where a mode has almost no three-phonon decay on the mesh.", "By the fitted force constants, the lowest optical mode at Γ is 29 cm⁻¹, moving the atoms mostly perpendicular to c, with 97% of its kinetic energy on I; and the lowest mode of the waves that double the cell, at A, is 21 cm⁻¹, moving the atoms mostly perpendicular to c, with 97% of its kinetic energy on I. Under 40 cm⁻¹ the fit can be off by tens of cm⁻¹, and can hide a weak instability. A mode can be low because its atoms are heavy, so these shares needn't show which atom is held most loosely.", "At 300 K its phonons are strongly damped. Heat then also shifts their frequencies, which is left out, and can change the value by a third or more.", "A separate calculation of its harmonic spectrum, by frozen waves, found no imaginary mode at its own wavevectors."]}, "run_times": {"this_property": ["Drawing of randomly displaced supercells: 1 s on 4 vCPUs (AMD EPYC).", "r²SCAN+rVV10 single point, 78 runs: from 9 s (24 atoms, 2 k-points) to 39 s (24 atoms, 2×2×2 k-mesh) on 4 vCPUs (Intel Xeon), summing to 31 min.", "r²SCAN+rVV10 single point, 34 runs: from 8 s to 28 s (both of those: 40 atoms, 4 k-points) on 16 vCPUs, summing to 7.1 min.", "r²SCAN DFPT permittivity and Born charges with their ground state (8 atoms, 4×4×4 k-mesh, further k-points of its own for the field's response): 10 s on 16 vCPUs (Intel Xeon).", "phono3py and FourPhonon, phonon Boltzmann transport with three-phonon scattering and randomly sampled four-phonon processes, after a fit of force constants to given forces (8 atoms, 1,331 three-phonon q-points): 3.2 min on 16 vCPUs (AMD EPYC).", "Together these used 4.8 vCPU-hours."]}}